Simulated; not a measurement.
{"formula": "Na2PtO3", "space_group": "Fddd", "property": "Seebeck coefficient against doping and temperature", "of": {"carriers": "holes"}, "method": {"name": "Boltzmann equation at a constant relaxation time, on HSE06's bands with spin–orbit coupling, as our own script fitted them to its levels and r²SCAN's", "program": "The DFT code and BoltzTraP2 26.3.1", "known_error": "In our only tests with gaps over 1 eV in r²SCAN, on three oxides and TiCoSb, whose gaps reach 2.2 eV, it fell short of all 14 measured coefficients, typically by a third. Our checks add no k-points between the lines that a note describes, so a value can occasionally be off by several times what they show, above all where many bands cross near an edge, as in a supercell."}, "notes": ["Each mass is that of one parabolic band with as many holes and the same conductivity or Seebeck coefficient.", "The values without an axis are for grains of all orientations side by side.", "While one sign of carrier conducts, the coefficient depends on how the relaxation time changes with energy, and not on its length. The second set of values has scattering in proportion to the density of states, which in doped crystals missed measurements by more, nearly always falling short, and sometimes had the wrong sign.", "Doping only moves the Fermi level in the static crystal's bands, which is crude at 10²¹ per cm³. Phonon drag and polarons are left out, and whether the crystal can be so doped or so heated isn't calculated.", "The remaining notes are on the crystal's structure and ground state.", "In our tests on compounds of Rh, Ir, Pd, Pt or Au with oxygen or a halogen, the gap in r²SCAN was typically 30 to 50% narrower than HSE06's, which may itself be too wide."], "caution": "Some of these results are doubtful; see the notes after them.", "values": {"net_doping_per_cm3": [1e+18, 1e+19, 1e+20, 1e+21], "seebeck_coefficient_microvolt_per_K": {"300 K": [698, 500, 304, 125], "600 K": [781, 583, 385, 191], "900 K": [819, 621, 422, 225]}, "seebeck_coefficient_with_scattering_by_density_of_states_microvolt_per_K": {"300 K": [627, 429, 236, 63], "600 K": [725, 526, 329, 137], "900 K": [777, 578, 380, 185]}, "seebeck_coefficient_by_axis_microvolt_per_K": {"a": {"300 K": [692, 494, 297, 112], "600 K": [782, 584, 386, 195], "900 K": [830, 631, 433, 238]}, "b": {"300 K": [704, 506, 312, 137], "600 K": [785, 587, 389, 194], "900 K": [817, 619, 420, 222]}, "c": {"300 K": [696, 498, 301, 119], "600 K": [774, 576, 378, 183], "900 K": [812, 614, 415, 218]}}, "conductivity_over_relaxation_time_1e18_per_ohm_m_s": {"300 K": [0.0089, 0.089, 0.87, 7.0], "600 K": [0.005, 0.05, 0.49, 4.3], "900 K": [0.0032, 0.032, 0.32, 2.9]}, "conductivity_over_relaxation_time_by_axis_1e18_per_ohm_m_s": {"a": {"300 K": [0.0072, 0.072, 0.7, 5.5], "600 K": [0.0039, 0.038, 0.38, 3.3], "900 K": [0.0026, 0.026, 0.26, 2.4]}, "b": {"300 K": [0.011, 0.11, 1.1, 9.0], "600 K": [0.0064, 0.064, 0.63, 5.6], "900 K": [0.0042, 0.042, 0.42, 3.8]}, "c": {"300 K": [0.0086, 0.086, 0.84, 6.7], "600 K": [0.0046, 0.046, 0.45, 3.9], "900 K": [0.0029, 0.029, 0.29, 2.6]}}, "fermi_level_below_the_valence_band_top_eV": {"300 K": [-0.14, -0.08, -0.02, 0.05], "600 K": [-0.36, -0.25, -0.13, 0.0], "900 K": [-0.61, -0.43, -0.25, -0.06]}, "conductivity_mass_in_electron_masses": {"300 K": [3.2, 3.2, 3.2, 4.0], "600 K": [5.7, 5.7, 5.8, 6.6], "900 K": [8.7, 8.7, 8.8, 9.6]}, "seebeck_mass_in_electron_masses": {"300 K": [4.9, 4.9, 4.9, 4.7], "600 K": [4.6, 4.6, 4.6, 4.4], "900 K": [4.1, 4.1, 4.1, 4.0]}, "highest_power_factor_over_relaxation_time_1e10_W_per_m_K2_s": {"300 K": 12, "600 K": 16, "900 K": 15}, "doping_at_that_power_factor_per_cm3": {"300 K": 5e+20, "600 K": 1e+21, "900 K": 1e+21}, "seebeck_coefficient_at_that_power_factor_microvolt_per_K": {"300 K": 172, "600 K": 191, "900 K": 225}, "gap_of_these_bands_eV": 3.28}, "structure": {"origin_choice": 2, "cell": {"a": 6.37, "b": 8.932, "c": 18.749}, "sites": [["Na", "16g", 0.125, 0.125, 0.0455], ["Na", "16g", 0.125, 0.125, 0.3692], ["Pt", "16g", 0.125, 0.125, 0.5414], ["O", "16e", 0.4154, 0.125, 0.125], ["O", "32h", 0.1018, 0.355, 0.7144]], "relaxed_in": "r²SCAN", "starting_structure": "a measured one from the Crystallography Open Database"}, "ground_state": {"method": "r²SCAN", "program": "dft", "energy_above_hull_meV_per_atom": 0, "magnetic_order": "none"}, "notes_on_the_results": {"notes": ["The bands are r²SCAN's, corrected by a fit to HSE06's own levels at 36 k-points. Near the edges the fit misses a point that is left out of it by about 3 meV, on average.", "The bands have a gap of 3.28 eV, against a gap of 1.95 eV in r²SCAN with spin–orbit coupling.", "Within 0.3 eV of their top, the valence bands have maxima at Γ (one valley), at a point near k = (0.72, 0, 0) (2 valleys, 0.01 eV lower), at a point near k = (0.43, 0.01, 0.99) (2 valleys, 0.14 eV lower) and at a point near k = (0.46, 0.24, 0.01) (2 valleys, 0.23 eV lower). Here k is in the reciprocal axes of the conventional cell. Valleys with a barrier of under 15 meV between them count as one. Where two bands cross, the interpolation can make the crossing look like a valley.", "The sums count the calculated bands' states within 1.2 eV of the band edges, with BoltzTraP2's limit on the Fermi function's argument (fd._FD_XMAX) set to 60. For the second set, our script finds the mean squared velocity at each energy in bins of 0.005 meV, on up to eight randomly shifted k-meshes.", "BoltzTraP2 interpolated the bands from 608 k-points that symmetry leaves distinct, and misses further points near the edges by about 1 meV. The crystal's lattice planes lie up to 9.4 Å apart, so each k-point near a band edge was put on a line of 16 across the zone, at right angles to those planes. As a check, the sums were repeated with lines of half as many, and with a Fourier series that is smoother from one line to the next, each time with other random shifts. That changes the given tables of Seebeck coefficients and conductivities by 2% or less, with a coefficient's size taken as at least 86 μV/K and at most 500.", "The highest power factor is sought among the dopings of 10¹⁷ to 10²¹ per cm³ that give the coefficient the carriers' own sign, and leave the Fermi level within 0.5 eV of the gap. At 600 and 900 K it is still rising at one of those limits."]}, "run_times": {"this_property": ["r²SCAN+SOC single point with band energies, 6 runs (24 atoms, 48 k-points): from 13 s (bands at 6 k-points) to 41 s (bands at 55 k-points) on 16 vCPUs (AMD EPYC), summing to 2.5 min.", "Gaussian-process model of a hybrid's correction to the bands, 3 runs: 1 to 2 s each on 4 vCPUs (Intel Xeon), summing to 5 s.", "HSE06+SOC single point with band energies, 4 runs (24 atoms, 15 k-points, light settings): from 54 s (bands at 6 k-points) to 2.5 min (bands at 9 k-points) on 32 vCPUs, summing to 5.4 min.", "r²SCAN+SOC single point with band energies, 7 runs (24 atoms, 48 k-points, bands at 69 k-points): 47 s to 3.4 min each on 16 vCPUs (Intel Xeon), summing to 15 min.", "BoltzTraP2, band interpolation and Boltzmann transport, 3 runs (24 atoms, 16 bands): from 15 s to 18 s (both of those: 608 irreducible k-points) on 4 vCPUs (AMD EPYC), summing to 51 s.", "BoltzTraP2, band interpolation and search for valleys (24 atoms, 16 bands, 131 irreducible k-points): 2 s on 4 vCPUs (AMD EPYC).", "Together these used 7.6 vCPU-hours."]}}